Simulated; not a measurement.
{"formula": "Cu2ZnIn2S5", "space_group": "Cm", "property": "point defect", "of": {"defect": "interstitial H"}, "method": {"name": "HSE06 supercell at one k-point, with the atoms held where r²SCAN left them after a search in PBEsol, and corrected for its size", "program": "VASP 6.6.1, with our DFT code for the band gap and the permittivities, our DFT code for the step to the valence-band top, and pydefect 0.10.1 for the correction", "known_error": "Hydrogen's levels were 0.09 eV from measured ones on average in eight semiconductors. Any check of this hybrid's levels against measurement, here or in the notes, used r²SCAN's step from the supercell's highest filled level to the valence-band top. None was repeated with the hybrid's own step, which is used here. That step is calculated in our DFT code, and is taken to be the same in VASP."}, "notes": ["Only its likeliest places were calculated, so a lower one may have been missed. Only the nearest neighbours are listed, so longer bonds may be left out.", "The remaining notes are on the crystal's structure and ground state.", "r²SCAN puts Cu's and Ag's filled d levels too high, so such a compound's gap is typically 0.6 to 1.1 eV too narrow, and can close."], "caution": "Some of these results are doubtful; see the notes after them.", "structure": {"cell": {"a": 20.263, "b": 3.91, "c": 5.477, "beta": 105.68}, "sites": [["Cu", "2a", 0, 0, 0], ["Cu", "2a", 0.1998, 0, 0.2017], ["Zn", "2a", 0.4062, 0, 0.4154], ["In", "2a", 0.5965, 0, 0.6031], ["In", "2a", 0.8025, 0, 0.8183], ["S", "2a", 0.1005, 0, 0.3269], ["S", "2a", 0.3004, 0, 0.5311], ["S", "2a", 0.4963, 0, 0.7749], ["S", "2a", 0.7001, 0, 0.98], ["S", "2a", 0.9073, 0, 0.1755]], "relaxed_in": "r²SCAN", "starting_structure": "a calculated one from the Materials Project"}, "values": {"host_band_gap_eV": 1.16, "stable_charges": [1, -1], "transition_levels": [{"charges": "+1/-1", "above_valence_band_eV": 0.96, "below_conduction_band_eV": 0.2}]}, "ground_state": {"method": "r²SCAN", "program": "our DFT code", "energy_above_hull_meV_per_atom": 12, "magnetic_order": "none"}, "notes_on_the_results": {"notes": ["Charges from +1 to −1 were calculated, in a supercell of 50 atoms whose images lie 9.5 Å apart. There, at one mean-value k-point, away from Γ, VASP relaxed twelve defect structures with PBEsol, and then, with r²SCAN, the best at each charge that the defect held. A relaxation stops, often at its first step in the second functional, once it is predicted to gain under 4 meV more in the first or 8 meV in the second, and that gain is counted. One that runs out of steps may have up to 50 meV left. The size correction (after Kumagai and Oba) uses a static permittivity of 10.5 to 10.9 by axis, from our DFT code's perturbation theory with r²SCAN. That functional gives this crystal a direct gap of only 0.32 eV, so the permittivity is a rough one, from a coarse k-mesh that avoids the points of high symmetry.", "VASP then ran HSE06 on two of the defect's structures and on the perfect cell, with the atoms held. Those are the states that were stable in r²SCAN or might become so, and the hybrid hasn't tested any other charge. The valence-band top is the perfect cell's highest level, moved by HSE06's own step from its k-point to the true top, and the gap of 1.2 eV is HSE06's by our DFT code. The step from the perfect cell's highest filled level to the valence-band top is 0.40 eV, by two HSE06 runs in our DFT code on r²SCAN's structures: the perfect supercell at its one k-point, and the crystal's own cell on a k-mesh. Having only one k-point shifts that level, usually downwards through the exact exchange, and counting the step from it cancels that error.", "As the Fermi level rises through the gap, the defect's charge goes from +1 to −1. (+1/−1) lies 0.96 eV above the valence-band top and 0.20 eV below the conduction-band bottom. It takes more than one electron at once (negative U), and there the charge 0 lies 0.18 eV higher by a hydrogen-like estimate.", "Counting from the valence-band top, the study from r²SCAN's energies, in the same gap, has (+1/−1) at 0.94 eV.", "At a charge of +1, it has 1 S at 1.39 Å. At a charge of −1, it has 2 In at 1.90 Å."]}, "run_times": {"this_property": ["Our DFT code, r²SCAN single point (10 atoms, 48 k-points): 11 s on 4 vCPUs (Intel Xeon 6975P-C).", "Our DFT code, HSE06 single point (10 atoms, 100 k-points): 2.9 min on 16 vCPUs (AMD EPYC).", "Our DFT code, r²SCAN single point with band energies (10 atoms, 100 k-points, bands at 4 k-points): 15 s on 4 vCPUs (AMD EPYC).", "Our DFT code, r²SCAN DFPT permittivity and Born charges with their ground state (10 atoms, 48 k-points): 2.2 min on 16 vCPUs (AMD EPYC).", "Our DFT code, r²SCAN DFPT Γ-point phonons with their ground state (10 atoms, 48 k-points): 14 min on 16 vCPUs (AMD EPYC).", "pydefect, finite-size charge corrections, 15 runs: 2 to 3 s each on 4 vCPUs, summing to 32 s.", "Our DFT code, HSE06 single point of the perfect supercell for the step to the valence-band top (50 atoms, 1 k-point): 27 s on 16 vCPUs (Intel Xeon).", "Our DFT code, HSE06 single point with band edges for the step to the valence-band top (10 atoms, 105 k-points): 44 s on 16 vCPUs (Intel Xeon).", "Its runs, timed or not, include those on the perfect crystal, and the semilocal search for the defect's structures."]}}